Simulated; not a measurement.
{"formula": "Mn2CoAl", "space_group": "F-43m", "property": "dilute substitutional solute", "of": {"solute": "Cu"}, "method": {"name": "r²SCAN supercell, relaxed in a fixed cell and corrected for its strain", "program": "dft", "known_error": "In pure non-magnetic metals, plain r²SCAN missed 22 measured heats of solution by 0.13 eV on average and up to 0.5, 32 changes of volume by 0.6 Å³ and up to 3.8, with transition metals' the worst, and 18 bindings with a vacancy by 0.07 eV and up to 0.2, and all three heats at saturation were 0.3 to 0.7 eV too high; no compound was checked; no magnet was checked in this functional."}, "notes": ["One atom of Cu took the place of one of Co or Mn or Al in a ferrimagnetic supercell of 64 atoms that repeats every 10.1 Å, and the atoms were relaxed in the fixed cell. Each of four unlike sites was calculated.", "An element's sites are numbered in the order in which the structure lists them.", "The remaining notes are on the crystal's structure and ground state.", "A real form can lie above another if it is made at high pressure or temperature. DFT can also misrank two forms, as r²SCAN puts rutile above anatase, and hcp Co above bcc.", "r²SCAN puts the magnetic metals Cr, Fe and Co too low in energy beside many of their compounds, so one that has been made can seem unstable, most of all where that element is among its competing phases.", "r²SCAN can give a metal moments that are too large, or that the real one lacks, and can choose the wrong order.", "r²SCAN's large moments on Mn made several metals' volumes over 5% too large in our tests."], "caution": "The crystal's structure or ground state is in some doubt; see the notes after the results.", "structure": {"cell": {"a": 5.838}, "sites": [["Mn", "4a", 0, 0, 0], ["Mn", "4c", 0.25, 0.25, 0.25], ["Co", "4b", 0.5, 0.5, 0.5], ["Al", "4d", 0.75, 0.75, 0.75]], "relaxed_in": "r²SCAN", "starting_structure": "a calculated one from the Materials Project"}, "values": {"replaces": "Co", "heat_of_solution_from_its_element_eV": -0.06, "chemical_potential_of_the_replaced_atom_for_that_heat_from_its_element_eV": -0.51, "heat_of_solution_at_saturation_eV": 0.13, "change_of_volume_Å3_per_solute_atom": 4.9}, "ground_state": {"method": "r²SCAN", "program": "dft", "energy_above_hull_meV_per_atom": 29, "magnetic_order": "ferrimagnetic"}, "notes_on_the_results": {"notes": ["Its heat of solution on Co is −0.06 eV, counted from fcc Cu (space group Fm-3m), so dissolving it gives off heat. By these energies the host lies above a mixture of other phases, and so can't grow in equilibrium. The conditions that those would set stand in for its growth, with a chemical potential, counted from the element at 0 K, of −0.51 eV for Co. The heat would be 0.30 eV on Mn1, 0.75 eV on Mn2 and 0.86 eV on Al. At saturation the heat on Co is 0.13 eV, with chemical potentials, counted from the elements at 0 K, of −0.19 eV for Cu and −0.51 eV for Co, in equilibrium with solid Mn₂Co from our own calculations and solid Mn₂Cu from our own calculations. That heat depends on how stable solid Mn₂Co and solid Mn₂Cu really are, for which only a predicted structure was used. The higher the heat at saturation, the less dissolves. The host lies 23 meV per atom above its competing phases of other formulas, and is taken as level with them for the chemical potentials, which is a convention: setting them by the host and some of those phases could move a heat by many times that much.", "With the Cu on Co, relaxing moves the nearest atoms: 10 Mn by 0.01 Å outwards; 4 Al by 0.02 Å outwards. The Cu stays on the site, and as nearest neighbours has 10 Mn at 2.54 to 2.93 Å and 4 Al at 2.55 Å. By the cell's stress and the host's bulk modulus, each atom of Cu would swell the crystal by 4.9 Å³, or 40% of a mean atom's volume. The Cu has next to no moment. It changes the crystal's net moment by −2.09 μB.", "On Mn1 the Cu would change the volume by +2.2 Å³, has a moment of 0.14 μB along the host's, and has 4 Al at 2.47 Å, 4 Mn at 2.56 Å and 6 Co at 2.93 Å. On Mn2 it would change the volume by +1.8 Å³, has a moment of 0.12 μB against the host's, and has 4 Co at 2.51 Å, 4 Mn at 2.55 Å and 6 Al at 2.92 Å. On Al it would change the volume by +3.0 Å³, has next to no moment, and has 10 Mn at 2.50 to 2.92 Å and 4 Co at 2.53 Å.", "No site between the atoms was calculated. Each cell was relaxed again after the Cu had been pushed 0.3 Å off its place, so that no symmetry could hold it. That gained no more than 0.02 eV. A lower form may still have been missed. Zero-point motion and the entropy of vibrations are left out.", "The remaining notes are on the crystal's structure and ground state.", "The crystal lies 29 meV per atom above another structure of this formula, one from our own calculations in space group Fm-3m."]}, "run_times": {"this_property": ["Choice of a supercell: 2 s on 16 vCPUs (Intel Xeon).", "r²SCAN single point, 3 runs (4 atoms, 3,456 k-points, spin-polarised): 8 to 15 s each on 4 vCPUs, summing to 37 s.", "r²SCAN single point, 12 runs (64 atoms, spin-polarised): from 22 s (3×3×3 k-mesh) to 1.7 min (6×6×6 k-mesh) on 16 vCPUs (AMD EPYC), summing to 11 min.", "r²SCAN relaxation in a fixed cell, 12 runs (64 atoms, 3×3×3 k-mesh, spin-polarised): from 31 s (3 steps) to 4.5 min (5 steps) on 16 vCPUs (AMD EPYC), summing to 20 min.", "Together these used 8.3 vCPU-hours.", "Its runs, timed or not, include those on the perfect crystal, but not any shared ones behind its elements' energies and its competing phases."]}}